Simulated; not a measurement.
{"formula": "C13H12CrO5", "space_group": "P-1", "property": "refractive index and optical absorption", "method": {"name": "r²SCAN+rVV10 by independent particles, moved to HSE06's gap, without excitons, local fields, phonons or spin–orbit coupling", "program": "dft", "known_error": "In our tests on three crystals of molecules or rare-gas atoms the refractive index was 6 to 9% too high, partly because their relaxed cells are denser than the measured ones."}, "notes": ["The onsets rest on HSE06's gap, which is too narrow in such crystals, and leave out excitons, which lower a real edge and so take back much of that error, or reverse it. In our two tests, that gap lay 0.3 and 0.4 eV above the measured edge of absorption.", "Coordinates of k are in the reciprocal axes of the conventional cell.", "The remaining notes are on the crystal's structure and ground state.", "In a crystal of molecules, the gap in r²SCAN+rVV10 was typically 35 to 45% narrower than by G₀W₀ in our tests."], "values": {"refractive_index_at_long_wavelengths": 1.83, "electronic_permittivity": 3.36, "refractive_index_at_589_nm": 1.89, "refractive_index_at_589_nm_by_polarisation": {"at 43° from b": 1.84, "at 51° from b": 1.86, "at 46° from a": 1.97}, "birefringence_at_long_wavelengths": 0.092, "birefringence_at_589_nm": 0.132, "abbe_number": 19, "onset_of_direct_absorption_at_1_per_μm_eV": 4.2, "onset_above_band_gap_eV": 0.01, "onset_of_direct_absorption_at_10_per_μm_eV": 4.25, "direct_absorption_at_589_nm_per_μm": 0, "efficiency_of_an_ideal_solar_cell_0.5_μm_thick_by_direct_absorption_percent": 0.0}, "structure": {"cell": {"a": 7.087, "b": 7.001, "c": 13.685, "alpha": 76.23, "beta": 80.65, "gamma": 63.3}, "sites": [["Cr", "2i", 0.0505, 0.0491, 0.177], ["H", "2i", 0.0837, 0.0623, 0.6064], ["H", "2i", 0.144, 0.4715, 0.8135], ["H", "2i", 0.1551, 0.5683, 0.484], ["H", "2i", 0.2342, 0.158, 0.7292], ["H", "2i", 0.2655, 0.7361, 0.5058], ["H", "2i", 0.3002, 0.5633, 0.9352], ["H", "2i", 0.2908, 0.3018, 0.2442], ["H", "2i", 0.3519, 0.9037, 0.8932], ["H", "2i", 0.3469, 0.4659, 0.5762], ["H", "2i", 0.333, 0.4654, 0.3127], ["H", "2i", 0.353, 0.2094, 0.47], ["H", "2i", 0.4567, 0.0197, 0.3861], ["C", "2i", 0.0353, 0.692, 0.62], ["C", "2i", 0.1109, 0.7556, 0.7003], ["C", "2i", 0.1363, 0.9519, 0.6771], ["C", "2i", 0.1703, 0.6171, 0.7935], ["C", "2i", 0.1309, 0.8063, 0.125], ["C", "2i", 0.2231, 0.0046, 0.7461], ["C", "2i", 0.1883, 0.1531, 0.0685], ["C", "2i", 0.2141, 0.609, 0.5413], ["C", "2i", 0.2601, 0.6693, 0.8628], ["C", "2i", 0.2884, 0.8609, 0.8392], ["C", "2i", 0.2608, 0.3552, 0.3163], ["C", "2i", 0.2949, 0.8978, 0.2398], ["C", "2i", 0.3223, 0.1657, 0.4044], ["O", "2i", 0.0376, 0.4694, 0.3385], ["O", "2i", 0.1393, 0.1226, 0.4269], ["O", "2i", 0.1855, 0.645, 0.0964], ["O", "2i", 0.2776, 0.2143, -0.0011], ["O", "2i", 0.4525, 0.7892, 0.2795]], "relaxed_in": "r²SCAN+rVV10", "starting_structure": "a measured one from the Crystallography Open Database"}, "ground_state": {"method": "r²SCAN+rVV10", "program": "dft", "energy_above_hull_meV_per_atom": 305, "magnetic_order": "none"}, "notes_on_the_results": {"notes": ["Every transition is moved up by 0.85 eV, which makes the least direct gap 4.20 eV, as in HSE06. That is also its band gap, to within 0.02 eV.", "The transition across r²SCAN+rVV10's least direct gap, at a point near k = (0.12, 0.23, 0.52), is weak: its Kane energy 2|p|²/m is 0.17 eV, as a mean over polarisations. That is summed over the 2 transitions within about 0.03 eV of the lowest. The first transition at that point whose mean Kane energy is 1 eV or more lies 0.13 eV higher. But absorption is strong just above that gap, so the transition across the least direct gap doesn't describe the edge.", "The polarisations' onsets lie close together: their spread, from where one reaches 1 per μm to where all do, is 0.08 eV.", "Up to 11 eV, the mean ε₂, smoothed by 0.1 eV, has 6 peaks, of which the lowest in energy and the most prominent are 5.5 at 4.4 eV, 5.4 at 6.0 eV, 5.1 at 7.2 eV and 3.3 at 7.8 eV.", "The remaining notes are on the crystal's structure and ground state.", "Its volume ends 5% smaller than in the measured structure from which it began. The calculation leaves out thermal and zero-point expansion."]}, "run_times": {"this_property": ["HSE06 single point with band energies (62 atoms, 12 k-points, bands at 9 k-points): 26 s on 16 vCPUs (AMD EPYC).", "r²SCAN+rVV10 single point with independent-particle optics (62 atoms, 32 k-points, 16-point k-mesh for the optics, 264 bands, k·p interpolation between the k-points): 38 s on 16 vCPUs (AMD EPYC).", "r²SCAN+rVV10 single point with independent-particle optics (62 atoms, 32 k-points, 1 k-point for the optics, 96 empty bands): 50 s on 16 vCPUs (Intel Xeon).", "Together these used 30 vCPU-minutes."]}}